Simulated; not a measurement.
{"material": "amorphous W₅₀Ir₄₀Au₁₀", "nominal_atomic_percent": {"Au": 10.0, "Ir": 40.0, "W": 50.0}, "how_its_cells_were_made": "The learned potential PET-MAD-S 1.6 cooled 6 melts of about 100 atoms (starting temperature 2600 to 2900 K) at 21 to 190 K/ps, with its pressure corrected to DFT's, to 45% of their starting temperature, and then to 300 K in a few ps. VASP, in r²SCAN at one k-point, without spin, then relaxed each glass's atoms and volume at 0 K. So fast a quench leaves more disorder than a real glass has, and the composition may really crystallise or unmix.", "cells": 6, "density": {"method": "The volume that VASP's r²SCAN gave after the learned potential's quench.", "known_error": "Against 31 measured amorphous metals it was 3% high on average, and its root-mean-square error in a change was 9%.", "g_per_cm3": 19.6}, "resistivity": {"method": "Calculated by the Kubo–Greenwood formula, in r²SCAN without spin, by our plane-wave PAW DFT code, at 500 eV on a shifted 3×3×3 mesh. The formula's delta function is broadened to a half-width of 0.1 eV at 1/e of its height. The cells' conductivities are averaged over the axes and then over the cells. The structure is VASP's relaxed one, with no thermal motion, so the temperature enters only by the Fermi function. Spin–orbit coupling, localisation beyond the cell, and a real sample's impurities, voids and surfaces are left out.", "known_error": "It narrowly missed our bar on 93 measured amorphous metals with under 40% of Mn, Fe and Co. It was about 10% low on average, and the root-mean-square error of the logarithm was 26% (32% among films), against 53% for one constant. By a split made afterwards, the 71 that are based on transition metals give 21% against 28%, with 83% of clearly different pairs in the right order, where our bar is 85%. All ten that measure over 300 µΩ cm came out at 0.4 to 0.7 of that. Only one of the 93 held nitrogen, and none was a boride or phosphide of an early transition metal.", "numerical_tests": "In tests on other cells, a 4×4×4 mesh moved seven resistivities by −2 to +7%. In PBEsol, 200 atoms moved three glasses' by about 1%, and raised a better conductor's by 19%. Our own sum on VASP's matrix elements agreed within 3% in three cells, in r²SCAN and PBEsol.", "cautions": ["Some of these results are doubtful; see the notes after them."], "at_300_k_microohm_cm": 167.0, "its_standard_error_over_the_cells": 4.0, "by_cell_microohm_cm": {"1": 164.0, "2": 168.0, "3": 185.0, "4": 161.0, "5": 155.0, "6": 173.0}, "at_other_broadenings_microohm_cm": {"0.05 eV": 177.0, "0.2 eV": 159.0, "0.4 eV": 147.0}, "notes_on_the_results": {"cautions": ["In cells 1, 2, 4 and 6, Bragg reflections are stronger than in most of our glasses, and such partial order can lower the resistivity.", "In cells 1, 3, 4, 5 and 6, the program found no broadening at which the conductivity is level at 300 K.", "Among the checked alloys that were calculated at 100 to 200 µΩ cm, one constant did as well as this method (22%), so a small difference from another such alloy may not be real."]}}, "thermal_conductivity": {"method": "The electrons' part is from the same Kubo–Greenwood sums, in r²SCAN without spin, by our plane-wave PAW DFT code. The vibrations' part is by the harmonic theory of Allen and Feldman, in r²SCAN without spin, by our plane-wave PAW DFT code. That relaxed the atoms of cells 1 and 2 again, and found the force constants by perturbation theory, at 500 eV and Γ with the levels smeared by 0.2 eV. They were interpolated to 4×4×4 wavevectors, and the theory's delta function was given a standard deviation of 0.42 to 0.43 meV. The structure is frozen at every temperature. Anharmonicity and the long free paths of sound waves are left out.", "known_error": "It failed our check on 17 totals from laboratories, with a root-mean-square error of the logarithm of 44%, against 42% for a guess from one resistivity for all. Without one paper's three Fe–Sn films, whose values are indirect, those are 27 and 39%. By a split made afterwards, the seven non-magnetic ones, all bulk glasses of Zr or Pd, give 9 and 15%, but are too few to judge by. The electrons' part has the resistivity's error. In five non-magnetic glasses the vibrations' part was 0.4 to 0.8 of what the measured total leaves after the Wiedemann–Franz law. Only room temperature was compared.", "total_at_300_k_w_per_m_k": 5.11, "electrons_part_at_300_k_w_per_m_k": 4.53, "their_lorenz_number_v2_per_k2": 2.52e-08, "vibrations_part_at_300_k_w_per_m_k": 0.58, "total_by_temperature_w_per_m_k": {"100 K": 1.94, "150 K": 2.73, "200 K": 3.52, "250 K": 4.31, "300 K": 5.11, "400 K": 6.73, "500 K": 8.39, "600 K": 10.1}}, "thermopower": {"method": "The same Kubo–Greenwood sums, in r²SCAN without spin, by our plane-wave PAW DFT code.", "known_error": "It isn't converged in the mesh or the broadening, and halving or doubling that flipped its sign in about a third of 270 alloys. In three papers' nine glasses, eight of them based on Ca or Ga, its sign was right, and its root-mean-square error was 4 µV/K, against 6 for guessing zero. It didn't follow their changes with composition.", "at_300_k_microvolt_per_k": 3.7, "its_standard_error_over_the_cells": 2.0, "at_other_broadenings_microvolt_per_k": {"0.05 eV": 6.7, "0.2 eV": 1.7}}, "density_of_states": {"method": "Our sums over the same levels, in r²SCAN without spin, by our plane-wave PAW DFT code, each broadened by exp(−x²/s²) with s = 0.15 eV, and counting both spins.", "known_error": "It wasn't checked against measurements. A measured Sommerfeld coefficient is larger than the bare one, by the electrons' coupling to vibrations and spins.", "at_the_fermi_level_per_ev_and_atom": 0.64, "bare_sommerfeld_coefficient_mj_per_k2_and_mole_of_atoms": 1.5, "by_depth_below_the_fermi_level_per_ev_and_atom": {"0.5 eV": 0.76, "1 eV": 0.85, "1.5 eV": 0.94, "2 eV": 0.99, "2.5 eV": 1.05, "3 eV": 1.09, "3.5 eV": 1.12, "4 eV": 1.16, "4.5 eV": 1.17, "5 eV": 1.17, "5.5 eV": 1.11, "6 eV": 1.03, "6.5 eV": 1.02, "7 eV": 0.82, "7.5 eV": 0.33, "8 eV": 0.17}}, "thermodynamics": {"method": "Our harmonic sums over the modes of cells 1 and 2, in r²SCAN without spin, by our plane-wave PAW DFT code, at constant volume and with no part for electrons or spins.", "known_error": "They weren't checked against measurements. They leave out anharmonicity, expansion, the glass transition and the configurational entropy.", "heat_capacity_j_per_g_k": {"100 K": 0.0983, "150 K": 0.115, "200 K": 0.122, "250 K": 0.126, "300 K": 0.128, "400 K": 0.13, "500 K": 0.131, "600 K": 0.131}, "vibrational_entropy_at_300_k_j_per_k_and_mole_of_atoms": 39.7, "zero_point_energy_mev_per_atom": 24.1}, "notes_on_the_results": {"remarks": ["2 of the 6 melts showed Bragg peaks at first, and ended amorphous only when cooled again, faster."]}, "run_times": ["r²SCAN ground state and Kubo–Greenwood sums in our DFT code, 6 runs (100 atoms): 364 to 404 s each on 16 vCPUs (AMD EPYC).", "r²SCAN relaxation, perturbation theory and Allen–Feldman sums in our DFT code, 2 runs (100 atoms): 961 to 1,006 s each on 16 vCPUs (AMD EPYC)."]}